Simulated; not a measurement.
{"formula": "IrN2", "space_group": "P2_1/c", "property": "lattice thermal conductivity", "of": {"temperature_K": 300}, "method": {"name": "the phonons' Boltzmann equation with three-phonon, four-phonon and isotope scattering, and wave-like tunnelling between branches, on forces from r²SCAN", "program": "The DFT code, phono3py 4.13 and FourPhonon 1.3, with our own scripts for the force constants", "known_error": "In our test of r²SCAN near 300 K on 44 crystals that are bonded in three dimensions, it lay typically 13% above single crystals' measured values and 50% above polycrystals', and one in ten was off by a factor of 2."}, "notes": ["The conductivity is a mean over directions, for the perfect lattice as it is at 0 K, whether or not that survives to this temperature.", "The force constants were fitted to the forces in 118 randomly displaced supercells, with Born charges found by perturbation theory with r²SCAN.", "The strongest bonds set the cubic forces' share, which says little of a loosely held atom.", "The carriers' medians are weighted by the heat that each mode carries, and that of the free path needn't be the product of the other two. These medians follow whichever modes still carry the heat, so more scattering can raise them.", "Branches are counted from the lowest at each wavevector.", "The phonons' mesh has 729 wavevectors, and a listed mode's share of the heat is that of all its equivalent wavevectors together. The modes nearest Γ also stand for the longer waves that the mesh misses, so their shares, and those of the lowest frequencies, depend on the mesh.", "The grains' walls are taken to scatter every phonon.", "Wavevectors q are in the reciprocal axes of the conventional cell.", "The values leave out spin–orbit coupling."], "caution": "The crystal's structure or ground state is in some doubt; see the notes after the results.", "structure": {"cell": {"a": 4.837, "b": 4.899, "c": 4.877, "beta": 108.02}, "sites": [["Ir", "4e", 0.2327, 0.0004, 0.2203], ["N", "4e", 0.185, 0.0977, 0.7999], ["N", "4e", 0.3249, 0.5869, 0.1585]], "relaxed_in": "r²SCAN", "starting_structure": "a calculated one from the Open Quantum Materials Database"}, "values": {"conductivity_W_per_m_K": 130, "conductivity_by_axis_W_per_m_K": {"a": 120, "b": 160, "c": 130}, "principal_conductivities_W_per_m_K": [120, 130, 160], "isotopically_pure_conductivity_W_per_m_K": 140, "conductivity_in_100_nm_grains_W_per_m_K": 39, "lattice_thermal_diffusivity_mm2_per_s": 50, "isochoric_heat_capacity_MJ_per_m3_K": 2.72, "heat_carriers": {"median_free_path_nm": 300, "median_speed_km_per_s": 3.6, "median_lifetime_ps": 72, "percent_of_heat_capacity_that_carries_half_the_heat": 2.7}, "frequency_below_which_heat_is_carried_cm-1": {"50%": 122, "90%": 210}, "percent_of_heat_by_frequency_cm-1": {"0 to 25": 2, "25 to 50": 9, "50 to 75": 12, "75 to 100": 13, "100 to 125": 15, "125 to 150": 15, "150 to 175": 15, "175 to 200": 7, "200 to 225": 4, "225 to 250": 3, "over 250": 5}, "percent_of_heat_by_branch": {"1": 30, "2": 21, "3": 24, "4": 8, "5": 3, "6": 3, "7 to 36": 11}, "modes_that_carry_the_most_heat": [{"branch": 1, "at": "q = (0, 1/9, 0)", "equivalent_wavevectors": 2, "frequency_cm-1": 25, "speed_km_per_s": 3.3, "lifetime_ps": 1400, "percent_of_heat": 2.2}, {"branch": 3, "at": "q = (1/9, 1/9, −1/9)", "equivalent_wavevectors": 4, "frequency_cm-1": 85, "speed_km_per_s": 6.7, "lifetime_ps": 140, "percent_of_heat": 1.6}, {"branch": 1, "at": "q = (1/9, 1/9, 0)", "equivalent_wavevectors": 4, "frequency_cm-1": 41, "speed_km_per_s": 3.8, "lifetime_ps": 360, "percent_of_heat": 1.3}, {"branch": 2, "at": "q = (1/9, 0, 0)", "equivalent_wavevectors": 2, "frequency_cm-1": 31, "speed_km_per_s": 3.9, "lifetime_ps": 600, "percent_of_heat": 1.3}, {"branch": 1, "at": "q = (0, 0, 1/9)", "equivalent_wavevectors": 2, "frequency_cm-1": 28, "speed_km_per_s": 3.6, "lifetime_ps": 650, "percent_of_heat": 1.2}, {"branch": 3, "at": "q = (0, 1/9, 1/9)", "equivalent_wavevectors": 4, "frequency_cm-1": 75, "speed_km_per_s": 6.7, "lifetime_ps": 100, "percent_of_heat": 1.2}, {"branch": 3, "at": "q = (1/9, 1/9, 0)", "equivalent_wavevectors": 4, "frequency_cm-1": 75, "speed_km_per_s": 6.7, "lifetime_ps": 99, "percent_of_heat": 1.1}, {"branch": 3, "at": "q = (1/9, 0, −1/9)", "equivalent_wavevectors": 2, "frequency_cm-1": 69, "speed_km_per_s": 7.0, "lifetime_ps": 150, "percent_of_heat": 1.1}], "heat_capacity_weighted_anharmonic_linewidth_percent_of_frequency": 0.21, "cubic_forces_at_classical_thermal_displacements_percent_of_harmonic": 9, "four_phonon_percent_of_heat_carrying_phonons_scattering": 2, "tunnelling_percent_of_conductivity": 0}, "ground_state": {"method": "r²SCAN", "program": "dft", "energy_above_hull_meV_per_atom": 323, "magnetic_order": "none"}, "notes_on_the_results": {"notes": ["The direction of the lowest principal value lies 11° from the normal to b and c.", "The conductivity would be 2% higher without four-phonon scattering, and 5% lower in the relaxation-time approximation.", "Our own correction for the longest sound waves, which phono3py's mesh samples poorly, gives 9% of the conductivity.", "A separate calculation of its harmonic spectrum, by frozen waves, found no imaginary mode at its own wavevectors.", "The remaining notes are on the crystal's structure and ground state.", "Learned potentials relaxed some other structures of this formula and put them higher, and DFT didn't calculate them, so one may still be lower.", "At its size, the gap in r²SCAN is typically 20 to 40% too narrow, by our tests, and can be under half the real one."]}, "run_times": {"this_property": ["Drawing of randomly displaced supercells: 1 s on 4 vCPUs (AMD EPYC).", "r²SCAN single point, 98 runs: from 6 s (36 atoms, 3×3×3 k-mesh) to 40 s (60 atoms, 12 k-points) on 16 vCPUs, summing to 26 min.", "r²SCAN single point, 24 runs: from 13 s (36 atoms, 18 k-points) to 56 s (48 atoms, 12 k-points) on 4 vCPUs, summing to 13 min.", "r²SCAN DFPT permittivity and Born charges with their ground state (12 atoms, 192 k-points, 960-point k-mesh for the field's response in a reduced basis): 4.7 min on 16 vCPUs (AMD EPYC).", "phono3py and FourPhonon, phonon Boltzmann transport with three-phonon scattering and randomly sampled four-phonon processes, after a fit of force constants to given forces (12 atoms, 729 three-phonon q-points): 10 min on 16 vCPUs (AMD EPYC).", "Together these used 12 vCPU-hours."]}}